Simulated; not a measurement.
{"formula": "BiTeI", "space_group": "P2_1/m", "property": "point defect", "of": {"defect": "N on Te's site"}, "method": {"name": "r²SCAN+rVV10 supercell at one k-point, searched from several starting structures in PBEsol, corrected for its size, and set against HSE06's band edges", "program": "VASP 6.6.1, with our DFT code for the band edges and the permittivity, and pydefect 0.10.1 for the correction", "known_error": "Twenty-four acceptors' levels were 0.26 eV from measured ones on average, and mostly too deep, and localised holes were up to 0.8 eV too deep; formation energies were 0.5 eV off for Schottky and Frenkel pairs, nearly all in halides, and a like calculation of neutral oxygen vacancies was 0.8 eV off."}, "notes": ["Charges from +1 to −1 were calculated, in a supercell of 48 atoms whose images lie 13.5 Å apart. There, at one mean-value k-point, away from Γ, VASP relaxed eight defect structures with PBEsol, and then, with r²SCAN+rVV10, the best at each charge that the defect held. A relaxation stops, often at its first step in the second functional, once it is predicted to gain under 4 meV more in the first or 8 meV in the second, and that gain is counted. One that runs out of steps may have up to 50 meV left. The size correction (after Kumagai and Oba) uses a static permittivity of 8 to 36 by axis.", "Only the nearest neighbours are listed, so longer bonds may be left out.", "The remaining notes are on the crystal's structure and ground state.", "Without spin–orbit coupling, the gap in r²SCAN+rVV10 of a compound of Pb, Bi or Po can be far wider than the real one, as it is in PbTe and Bi₂Te₃.", "With spin–orbit coupling a gap in r²SCAN+rVV10 is usually too narrow, so it needn't be nearer the real one than the gap without."], "caution": "Some of these results are doubtful; see the notes after them.", "values": {"host_band_gap_eV": 1.73, "stable_charges": [0, -1], "further_charges_may_be_stable": true, "transition_levels": [{"charges": "0/-1", "above_valence_band_eV": 0.07, "below_conduction_band_eV": 1.66}], "formation_energy_with_fermi_level_at_valence_band_top_eV": {"0": 3.76, "-1": 3.83}, "formation_energy_with_fermi_level_in_mid_gap_eV": 2.97, "growth_for_these_energies": {"chemical_potentials_from_elements_at_0_K_eV": {"N": -1.03, "Te": -0.42}, "in_equilibrium_with": ["N₂ gas at 1000 K and 1 bar", "solid Bi₂Te₃ from the Materials Project", "solid Bi₄Te₃ from the Materials Project"]}, "unpaired_electrons": {"0": 1, "-1": 0}}, "structure": {"cell": {"a": 6.97, "b": 4.36, "c": 7.677, "beta": 90.81}, "sites": [["Bi", "2e", 0.0129, 0.25, 0.2288], ["Te", "2e", 0.7359, 0.25, 0.9208], ["I", "2e", 0.273, 0.25, 0.5887]], "relaxed_in": "r²SCAN+rVV10", "starting_structure": "a calculated one from the Alexandria database"}, "ground_state": {"method": "r²SCAN+rVV10", "program": "our DFT code", "energy_above_hull_meV_per_atom": 10, "magnetic_order": "none"}, "notes_on_the_results": {"notes": ["Aligned by the mean electrostatic potential, HSE06's valence-band top lies 0.19 eV below r²SCAN+rVV10's, and its conduction-band bottom 0.08 eV above r²SCAN+rVV10's, whose gap is 1.46 eV with the supercell's settings. These values leave out spin–orbit coupling, which narrows the ground state's gap by 1.02 eV. Unless it is said below, a deep level stays put while those edges move, so its depth changes by that edge's shift.", "At the level (0/−1) the hole is localised on a single N (one with 3 Bi neighbours), though it is at the point of spreading. Its energy is taken from the orbital that it empties, in the distorted cell with that orbital filled, since r²SCAN would spread it out, and moves with the valence-band top from r²SCAN to HSE06. In our tests holes that spread this far over their neighbours came out 0.2 to 0.3 eV too deep in a cell of the usual size. So this acceptor may really be shallow. It isn't known whether the defect can turn positive, since no starting structure put a second hole into the first one's distortion.", "At a charge of −1, it has 3 Bi at 2.22 Å, where Te had 3 Bi at 3.03 Å, and lies 1.1 Å off the site. At a charge of 0 the defect has the localised hole. 44% of its orbital is on one N, with 22% in all on two Te nearby. The N's 3 bonds to Bi, of 2.22 Å, lengthen by between 0.04 and 0.07 Å.", "By these energies the crystal can't form from I₂ at 1000 K and 1 bar (−1.06 eV for I), so the growth that needs the least of that gas is taken, whether or not it is the best.", "These further numbers aren't settled. The distortion that traps the hole costs 0.38 eV, so that its light would peak at 1.28 eV.", "The remaining notes are on the crystal's structure and ground state.", "The crystal lies 10 meV per atom above another structure of this formula, one from the Materials Project in space group P3m1."]}, "run_times": {"this_property": ["Our DFT code, r²SCAN single point, 2 runs (6 atoms): 10 s (48 k-points) and 14 s (168 k-points) on 4 vCPUs (Intel Xeon).", "Our DFT code, r²SCAN single point with band energies, 4 runs (6 atoms): from 11 s (105 k-points, bands at 4 k-points) to 26 s (48 k-points, bands at 95 k-points) on 4 vCPUs (Intel Xeon), summing to 65 s.", "Our DFT code, HSE06 single point with band energies (6 atoms, 48 k-points, bands at 5 k-points): 60 s on 16 vCPUs (AMD EPYC).", "Our DFT code, r²SCAN DFPT Γ-point phonons, permittivity and Born charges with their ground state (6 atoms, 72 k-points, 270-point k-mesh for the density and further k-points of its own for the field's response): 55 s on 16 vCPUs (AMD EPYC).", "pydefect, finite-size charge corrections, 10 runs: 4 to 6 s each on 4 vCPUs (AMD EPYC), summing to 43 s.", "Its runs, timed or not, include those on the perfect crystal, and any on an element, but not those behind its hull of competing phases."]}}